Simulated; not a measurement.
{"formula": "La6N5F", "space_group": "C2/m", "property": "electric field gradients and quadrupole couplings", "method": {"name": "r²SCAN", "program": "dft", "known_error": "In our tests on 74 crystals, 83 quadrupole couplings of various elements lay typically 10% from the measured ones, and within 25% four times in five, though small ones can be far off."}, "notes": ["The gradients are for atoms at rest. Vzz is the tensor's principal value of largest size. A coupling is the size of eQVzz/h, for the isotope's tabulated quadrupole moment Q (Stone, IAEA, INDC(NDS)-0833, 2021). A site's number counts its element's sites in the structure's order."], "caution": "Some of these results are doubtful; see the notes after them.", "values": {"sites": {"La1": {"Vzz_1e21_V_per_m2": 15.5, "asymmetry": 0.08, "isotope": "139La", "quadrupole_coupling_size_MHz": 77.2, "highest_NQR_line_MHz": 16.5}, "La2": {"Vzz_1e21_V_per_m2": 15.1, "asymmetry": 0.09, "isotope": "139La", "quadrupole_coupling_size_MHz": 75.4, "highest_NQR_line_MHz": 16.2}, "N1": {"Vzz_1e21_V_per_m2": -0.96, "asymmetry": 0.92, "Vzz_axis": "towards a neighbouring La", "isotope": "14N", "quadrupole_coupling_size_MHz": 0.475, "highest_NQR_line_MHz": 0.466}, "N2": {"Vzz_1e21_V_per_m2": 0.52, "asymmetry": 0.74, "Vzz_axis": "at 77° to its shortest bond (to La)", "isotope": "14N", "quadrupole_coupling_size_MHz": 0.256, "highest_NQR_line_MHz": 0.24}, "N3": {"Vzz_1e21_V_per_m2": -0.45, "asymmetry": 0.05, "Vzz_axis": "at 50° to its shortest bond (to La)", "isotope": "14N", "quadrupole_coupling_size_MHz": 0.22, "highest_NQR_line_MHz": 0.168}, "F": {"Vzz_1e21_V_per_m2": 0.16, "asymmetry": 0.3}}}, "structure": {"cell": {"a": 6.476, "b": 11.224, "c": 6.467, "beta": 109.64}, "sites": [["La", "4i", 0.2377, 0, 0.7607], ["La", "8j", 0.2418, 0.1737, 0.2456], ["N", "2a", 0, 0, 0], ["N", "4g", 0, 0.3276, 0], ["N", "4h", 0, 0.1648, 0.5], ["F", "2d", 0, 0.5, 0.5]], "relaxed_in": "r²SCAN", "starting_structure": "a calculated one from the Alexandria database"}, "ground_state": {"method": "r²SCAN", "program": "dft", "energy_above_hull_meV_per_atom": 0, "magnetic_order": "none"}, "notes_on_the_results": {"notes": ["By Löwdin's projections, N1's p orbital along the axis of Vzz holds 1.38 electrons, and the two across it 1.37 each on average; N2's p orbital along the axis of Vzz holds 1.37 electrons, and the two across it 1.38 each on average; N3's p orbital along the axis of Vzz holds 1.38 electrons, and the two across it 1.38 each on average. These counts move charge from anions to cations, so they compare only between sites with like neighbours, and to about 0.03 electron. In our tests an imbalance of under 0.2 electron followed the gradient poorly.", "At La1, La2 and F, a coarser mesh of k-points may change the gradient by up to a quarter, or by 0.04 × 10²¹ V/m² where it is small.", "Where the asymmetry is near 1, Vzz's sign and axis say little."]}, "run_times": {"this_property": ["r²SCAN single point with electric field gradients, 2 runs (12 atoms): 13 s (8×8×8 k-mesh) and 24 s (840 k-points) on 16 vCPUs (AMD EPYC).", "r²SCAN single point (12 atoms, 8×8×8 k-mesh): 18 s on 16 vCPUs (AMD EPYC).", "Together these used 15 vCPU-minutes."]}}